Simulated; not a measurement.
{"step": "Al(CH3CH(CH2)CH3)* → Al* + CH3CH(CH2)CH3*", "abbreviations": {"CH3CH(CH2)CH3": "isobutyl, C4H9"}, "face": "NiAl(100)", "about": "Part of a network of reactions for the thermal atomic layer deposition of NiAl on itself. The slab was cut from the crystal at rev-vdW-DF2's lattice (a = 2.881 Å), and is 8.6 Å thick, with its lowest 57% of atoms held and Al outermost. In rev-vdW-DF2 its surface energy is 26% above that of the lowest face that was tried, (110), at chemical potentials midway between those of the film's equilibria with its two neighbouring solids. In rev-vdW-DF2's tests of this slab with Cl, CO and an adatom, a finer k-mesh than the energies' moved an energy of adsorption by up to 0.02 eV (1.4%), a wider cell (where the site was the same) by 0.007 eV (0.4%), and more held layers by 0.03 eV (1.9%), where the percentages are of those energies' mean size.", "method": "Plane-wave PAW DFT in our DFT code. rev-vdW-DF2 made the structures and vibrations, from starts that learned potentials proposed, and r²SCAN+rVV10, optB88-vdW and RPBE are single points on those structures. optB88-vdW is close kin to rev-vdW-DF2, so their agreement shows little, and RPBE has no dispersion, so it binds large fragments too weakly. A star marks what is adsorbed. Each fragment is alone in its cell on a clean face, where a film that grows is crowded and rough. Energies are electronic, with no zero-point energy unless they say so. The slab is Al48Ni36, with its lowest 48 atoms held, in a cell of 1.00 nm² by 27.5 Å, with a dipole correction. Its k-mesh is 2×2 shifted for structures and 3×3 shifted for energies, which are extrapolated from a Gaussian smearing of 0.2 eV. Each energy had a search for lower electronic states. rev-vdW-DF2's also tested for a magnet, and the other methods have spin only where it found one. Wavenumbers are with the slab held still, so by the reduced mass the stretch of a bond to one of its atoms is too low, by up to about half where that atom is much the lighter. Reactants and products are each at their lowest found, and apart, from runs that aren't among those timed here. Atoms count as bonded within 1.22 times the sum of their covalent radii plus 0.1 Å, and hollows of different stacking aren't told apart.", "search": "The learned potential PET-MAD began 18 scans and 40 guesses with the bonds half made, and refined the lowest, which it also tried at 24 other places. Another learned potential climbed from 32 copies of the lowest tops. DFT tried 4 of the lowest paths, and a lower one may exist. Moves between sites and conformers are taken to be faster than the step. One calculator jumped between all these structures, which is the likely cause of any warning on its trajectory's energy.", "known_errors": ["Against 15 barriers of small molecules on Ru, Rh, Ir and NiAl, derived from measurements (three are those of functionals that match molecular beams, one of them RPBE), the mean absolute error was 0.41 eV (46% of the mean size) in rev-vdW-DF2, 0.50 (55%) in r²SCAN+rVV10, 0.35 (39%) in optB88-vdW and 0.16 (18%) in RPBE. On average rev-vdW-DF2 put the 7 from the gas 0.56 eV (77%) too low, the 5 splittings on the surface 0.29 eV (31%) too low and the 3 recombinations 0.28 eV (22%) too high. In rev-vdW-DF2, 29 differences between them of over 0.2 eV (0.87 on average) were 58% off, and 86% had the right sign. So rev-vdW-DF2 missed our pass mark (0.2 eV and 25%, with differences under 50% off and 85% right in sign). RPBE met it. Trends between faces are barely tested. No measured case had a halogen, a precursor or a large ligand, or was on Mo or a silicide.", "In all 26 whole reactions that were checked against tabulated enthalpies (of metal halides, carbonyls and RuO₄), all four methods put the way from the gaseous precursor to the film too far uphill, by a mean 1.6 to 1.9 eV a molecule (47% to 57% of the mean size). Their spread doesn't show this error, and how it's shared among the steps is unknown.", "A random 162 steps were searched again on PET-MAD alone, about three times as hard and from another seed. In rev-vdW-DF2 its top was over 0.1 eV lower (about 14% of a typical barrier) in 24, and that much higher in 11. Only 10 of the lower ones were converged saddles that lead to the products, and those were at most 0.5 eV lower.", "As a test of the program alone, VASP made r²SCAN+rVV10 single points on the same structures for 1099 steps of smaller fragments without spin. Its barriers differed from our DFT code's by a mean 0.004 eV (0.6% of their mean size), and by at most 0.03."], "outcome": "The top is a saddle that was converged on DFT's forces, with a negative curvature along its mode. DFT relaxations from its two sides gave the structures before and after it. Those could stop at 0.05 eV/Å, so either may be a shelf and no true minimum.", "top_above_the_reactants_eV": {"rev-vdW-DF2": 0.68, "r²SCAN+rVV10": 0.7, "optB88-vdW": 0.74, "RPBE": 1.11, "range": "0.43 eV, 53% of their mean size (0.06 eV without RPBE)"}, "reaction_energy_eV": {"rev-vdW-DF2": -0.28, "r²SCAN+rVV10": -0.34, "optB88-vdW": -0.27, "RPBE": 0.06, "range": "0.40 eV, 168% of their mean size (0.07 eV without RPBE)", "signs": "differ, but only by RPBE's"}, "rates": {"about": "By transition-state theory, at kT/h over the highest in free energy of the top and the two sides, with no tunnelling, diffusion or count of equivalent paths. Where two fragments meet, a constant is per site, and is to be multiplied by both coverages. The adsorbate's atoms vibrate harmonically on a rigid slab, with imaginary modes and those under 50 cm⁻¹ raised to that, which understates the entropy of what is loosely bound.", "°C": [200, 300, 400], "forward": {"rev-vdW-DF2_zero_point_change_to_the_top_eV": -0.06, "rev-vdW-DF2_prefactor_over_the_top_at_300_°C_per_s": "1.5e+12", "log10_rate_constant_per_s": {"rev-vdW-DF2": [5.5, 6.7, 7.5], "r²SCAN+rVV10": [5.3, 6.5, 7.4], "optB88-vdW": [4.9, 6.2, 7.1], "RPBE": [1.0, 3.0, 4.4], "range": [4.5, 3.7, 3.1], "range_without_RPBE": [0.6, 0.5, 0.4]}}, "backward": {"rev-vdW-DF2_zero_point_change_to_the_top_eV": -0.02, "rev-vdW-DF2_prefactor_over_the_top_at_300_°C_per_s": "2.6e+12", "log10_rate_constant_per_s": {"rev-vdW-DF2": [2.3, 4.1, 5.4], "r²SCAN+rVV10": [1.5, 3.4, 4.8], "optB88-vdW": [1.9, 3.7, 5.0], "RPBE": [1.5, 3.4, 4.8], "range": [0.8, 0.7, 0.6], "range_without_RPBE": [0.8, 0.7, 0.6]}}}, "in_rev-vdW-DF2": {"apart": {"Al(CH3CH(CH2)CH3)*": "Al to 4 Al", "Al*": "Al to 4 Al", "CH3CH(CH2)CH3*": "C to 1 Al"}, "along_the_path": {"before": {"eV_against_the_top_on_the_structures_mesh": -0.67, "parting_Al1–C2_Å": 1.99, "bonded": "Al to 4 Al"}, "top": {"eV_against_the_top_on_the_structures_mesh": 0.0, "parting_Al1–C2_Å": 2.61, "bonded": "Al to 4 Al; C to 1 Al"}, "after": {"eV_against_the_top_on_the_structures_mesh": -0.03, "parting_Al1–C2_Å": 3.11, "bonded": "Al to 4 Al; C to 1 Al"}}, "at_the_top": {"bonds_to_the_slab_Å": {"Al1–Al(s)": [2.62, 2.63, 2.63, 2.72], "C2–Al(s)": [2.11]}, "own_bonds_Å": {"C2–C5": 1.54, "C5–C7": 1.53, "C5–C11": 1.53}, "bader_charge_e": -0.7, "bader_charges_e": {"Al1": 0.14, "C2": -0.68, "C5": 0.07, "C7": 0.02, "C11": 0.01}, "work_function_eV": {"clean": 4.22, "with_it": 3.88}, "largest_move_of_a_slab_atom_Å": 0.15, "wavenumbers_cm-1": "24i 46 75 92 153 165 195 209 224 229 289 360 391 517 550 799 881 930 940 979 1039 1134 1151 1166 1246 1256 1339 1344 1364 1423 1429 1441 1445 2577 2771 2837 2918 2921 2978 2988 2994 2999", "structure_Å": "Al1 0.00 0.00 1.71; C2 -0.41 2.52 2.24; H3 0.41 3.27 2.22; H4 -0.02 1.80 2.99; C5 -1.68 3.14 2.86; H6 -2.28 3.63 2.04; C7 -1.34 4.25 3.85; H8 -0.75 3.85 4.69; H9 -2.26 4.70 4.26; H10 -0.75 5.04 3.37; C11 -2.59 2.08 3.48; H12 -3.52 2.54 3.86; H13 -2.09 1.59 4.33; H14 -2.87 1.30 2.75; Al(s) 0.42 -1.94 -0.02; Al(s) -0.44 2.19 0.15; Al(s) 1.99 0.56 0.09; Al(s) -2.03 -0.25 0.08"}}, "run_times": ["a search for a fragment's poses with the learned potential PET-MAD (98 atoms): 742 s on 16 vCPUs (AMD EPYC).", "a search for a step's saddles with the learned potential PET-MAD (98 atoms): 1,274 s on 16 vCPUs (AMD EPYC).", "rev-vdW-DF2 search for a saddle and its ends in our DFT code, with the learned potential PET-MAD choosing the steps, 2 runs (98 atoms): 625 to 1,770 s each on 16 vCPUs (AMD EPYC, Intel Xeon).", "rev-vdW-DF2 relaxation of a slab in our DFT code (84 atoms): 53 s on 16 vCPUs (Intel Xeon).", "rev-vdW-DF2 single point on a slab in our DFT code, with a search for lower electronic states, 3 runs (84 to 98 atoms): 37 to 532 s each on 16 vCPUs (AMD EPYC, Intel Xeon).", "r²SCAN+rVV10 single point on a slab in our DFT code, with a search for lower electronic states, 2 runs (84 to 98 atoms): 130 to 132 s each on 16 vCPUs (AMD EPYC).", "optB88-vdW single point on a slab in our DFT code, with a search for lower electronic states, 2 runs (84 to 98 atoms): 73 to 139 s each on 16 vCPUs (Intel Xeon).", "RPBE single point on a slab in our DFT code, with a search for lower electronic states, 2 runs (84 to 98 atoms): 44 to 89 s each on 16 vCPUs (Intel Xeon).", "searches for saddles and their ends with a learned potential, and not DFT (98 atoms): 20 s on one shared H100.", "rev-vdW-DF2 force constants of an adsorbate by finite differences in our DFT code, 3 runs (98 atoms): 347 to 1,183 s each on 16 vCPUs (AMD EPYC, Intel Xeon)."]}